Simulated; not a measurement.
{"formula": "Co4Nb2O9", "space_group": "P-3c1", "property": "band gap", "method": {"name": "HSE06, without phonons or spin–orbit coupling", "program": "dft", "known_error": "In our tests on 44 magnetic insulators of 3d metals, HSE06 missed the measured gap, mostly an edge of absorption, by 0.7 eV on average, and was usually too wide."}, "notes": ["Excitations within a partly filled d shell can absorb light far below this gap.", "The remaining notes are on the crystal's structure and ground state.", "r²SCAN+U can choose the wrong magnetic order, or give one to a crystal that really has none."], "values": {"band_gap_eV": 3.49, "gap_type": "direct", "valence_top_at": "M", "conduction_bottom_at": "M", "least_direct_gap_eV": 3.49, "sizes_of_the_largest_moments_within_atomic_spheres_μB": {"Co": 2.61}}, "measured": ["Measured: ordered moment 2.32 μB (trigonal, for Co, neutron diffraction).", "Measured: ordered moment 3 μB (for Co, 4.2 K)."], "structure": {"cell": {"a": 5.183, "c": 14.096}, "sites": [["Co", "4d", "1/3", "2/3", 0.0158], ["Co", "4d", "1/3", "2/3", 0.3056], ["Nb", "4c", 0, 0, 0.1415], ["O", "6f", 0.2874, 0, 0.25], ["O", "12g", 0.023, 0.3421, 0.9158]], "relaxed_in": "r²SCAN+U (U = 2.3 eV on Co)", "starting_structure": "a measured one from the Crystallography Open Database"}, "ground_state": {"method": "r²SCAN+U", "program": "dft", "energy_above_hull_meV_per_atom": 1, "band_gap_eV": 2.58, "magnetic_order": "antiferromagnetic"}, "notes_on_the_results": {"notes": ["The conduction bands are as low at Γ, to within 0.01 eV."]}, "run_times": {"this_property": ["HSE06 single point with band energies (30 atoms, 36 k-points, bands at 3 k-points, spin-polarised): 3.6 min on 16 vCPUs (AMD EPYC)."]}}